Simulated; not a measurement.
{"formula": "CoSb2O6", "space_group": "P321", "property": "orbital make-up of the electronic states", "method": {"name": "r²SCAN+U (U = 2.3 eV on Co), with Löwdin's projections of the states", "program": "our DFT code", "known_error": "In our tests on eleven compounds of Cr to Ni, VASP's U, which acts on other orbitals than our DFT code's, gave the d states 1 to 9 points more of the valence edge, in one made the lowest empty state another band's, and moved the d states' centre up by up to 0.4 eV and the anion's p down by up to 0.6 in the five where those were compared, while another choice of orbitals often changes a share by 10 to 60% of itself."}, "notes": ["Our DFT code projects the states on free atoms' orbitals, made orthogonal by Löwdin's method, and our own script averages over energy, so counts and shares are approximate.", "A shell's centre is the mean energy of the middle 80% of its filled states, over all its element's atoms, and its marks are the means around their 10% and 90% points. Its count includes its share of the bonds, so a formally empty shell has one too.", "What a shell has below the lowest energy that is counted, as in the 2s bands of N, O and F, is left out, so its count can be short.", "Energies are from the valence-band top, and states are counted down to −12 eV, or −17 for Sb 5s. A shell may have gaps between its marks, so its centre is a mean and needn't be a level. Weight in a distant band can pull a mark far out, and the centre too.", "The U lowers the filled states of the shell that it acts on and raises the empty ones, so these figures depend on its size.", "The shares of the highest filled and the lowest empty state are means over any states that are degenerate with them. Those within 0.3 eV can differ, since a flatter band nearby can outweigh that state.", "The rest of the states lies in shells that aren't named, such as most elements' outer s, or in no orbital, as between the atoms. Most metals' empty p shells aren't projected on, so their neighbours' counts and shares take in part of that weight.", "These states are calculated without spin–orbit coupling, which would split Sb 5p.", "The remaining notes are on the crystal's structure and ground state.", "In our tests on oxides, the gap in r²SCAN with a U missed measured ones by 0.5 eV on average, and was about as often too wide as too narrow.", "r²SCAN+U can choose the wrong magnetic order, or give one to a crystal that really has none."], "caution": "The crystal's structure or ground state is in some doubt; see the notes after the results.", "structure": {"cell": {"a": 8.758, "c": 4.451}, "sites": [["Co", "1a", 0, 0, 0], ["Co", "2d", "1/3", "2/3", 0.4965], ["Sb", "3e", 0.3499, 0, 0], ["Sb", "3f", 0.684, 0, 0.5], ["O", "6g", 0.1068, 0.2298, 0.2378], ["O", "6g", 0.1037, 0.5638, 0.2541], ["O", "6g", 0.2152, 0.4368, 0.7394]], "relaxed_in": "r²SCAN+U (U = 2.3 eV on Co)", "starting_structure": "a calculated one from the Alexandria database"}, "values": {"filled_shells": {"Co 3d": {"electrons_per_atom": 7.2, "centre_eV": -2.27, "lower_mark_eV": -5.3, "upper_mark_eV": -0.2}, "Sb 5s": {"electrons_per_atom": 0.7, "centre_eV": -9.32, "lower_mark_eV": -10.8, "upper_mark_eV": -5.7}, "Sb 5p": {"electrons_per_atom": 1.1, "centre_eV": -5.96, "lower_mark_eV": -8.2, "upper_mark_eV": -3.5}, "O 2p": {"electrons_per_atom": 5.1, "centre_eV": -3.58, "lower_mark_eV": -7.2, "upper_mark_eV": -1.2}}, "shares_within_0.3_eV_of_the_valence_band_top_percent": {"Co 3d": 66, "O 2p": 32, "Sb 5s": 1, "Sb 5p": 1, "the rest": 2}, "shares_within_0.3_eV_of_the_conduction_band_bottom_percent": {"Sb 5s": 43, "O 2p": 24, "Sb 5p": 1, "the rest": 32}, "shares_of_the_highest_filled_state_percent": {"Co 3d": 66, "O 2p": 32, "the rest": 1}, "shares_of_the_lowest_empty_state_percent": {"Sb 5s": 45, "O 2p": 20, "the rest": 35}, "other_spins_edge_below_the_valence_band_top_eV": 0.06, "other_spins_edge_above_the_conduction_band_bottom_eV": 0.02, "top_and_bottom_have_opposite_spins": true}, "ground_state": {"method": "r²SCAN+U", "program": "our DFT code", "energy_above_hull_meV_per_atom": 77, "magnetic_order": "ferrimagnetic", "kind_of_order_is_decided_in_this_method": false}, "notes_on_the_results": {"notes": ["The remaining notes are on the crystal's structure and ground state.", "The crystal lies 77 meV per atom above another structure of this formula, a measured one (COD 1530639) in space group P4_2/mnm.", "The magnetic order is undecided, since the lowest states are too close to rank with confidence.", "The gap depends on the order: in r²SCAN+U and on the same k-points, another state, with opposed spins and no net moment, has a gap that is 0.06 eV narrower.", "The electrons with a U may settle in several states, and this is the lowest that a search found in this cell."]}, "run_times": {"this_property": ["Our DFT code, r²SCAN+U single point with density of states (27 atoms, 112 k-points, 832-point k-mesh for the density of states, spin-polarised): 3.9 min on 16 vCPUs (Intel Xeon)."]}}